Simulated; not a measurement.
{"fragment": "CH3CH(CH3)NH2", "formula": "C3H9N", "face": "Rh(111)", "about": "Part of a network of reactions for the thermal atomic layer deposition of Rh on itself. The slab was cut from the crystal at rev-vdW-DF2's lattice (a = 3.811 Å), and is 6.6 Å thick, with its lowest 50% of atoms held. In rev-vdW-DF2's tests of this slab with Cl, CO and an adatom, a finer k-mesh than the energies' moved an energy of adsorption by up to 0.01 eV (0.6%), a wider cell (where the site was the same) by 0.04 eV (2.1%), and more held layers by 0.06 eV (3.0%), where the percentages are of those energies' mean size. The clean slab has no moment in rev-vdW-DF2, but r²SCAN+rVV10 has a magnetic state that is 3 meV an atom lower, which isn't used.", "method": "Plane-wave PAW DFT. rev-vdW-DF2 made the structures and vibrations, from starts that learned potentials proposed, and r²SCAN+rVV10, optB88-vdW and RPBE are single points on those structures. optB88-vdW is close kin to rev-vdW-DF2, so their agreement shows little, and RPBE has no dispersion, so it binds large fragments too weakly. A star marks what is adsorbed. Each fragment is alone in its cell on a clean face, where a film that grows is crowded and rough. Energies are electronic, with no zero-point energy unless they say so. The slab is Rh64, with its lowest 32 atoms held, in a cell of 1.01 nm² by 25 Å, with a dipole correction. Its k-mesh is 2×2 shifted for structures and 3×3 shifted for energies, which are extrapolated from a Gaussian smearing of 0.2 eV. Each energy had a search for lower electronic states. rev-vdW-DF2's also tested for a magnet, and the other methods have spin only where it found one. Free molecules and solids were relaxed in rev-vdW-DF2 too, in cells and meshes of their own, and each method has one cutoff for them and the slab. Atoms count as bonded within 1.22 times the sum of their covalent radii plus 0.1 Å, and hollows of different stacking aren't told apart. Wavenumbers are with the slab held still, so by the reduced mass the stretch of a bond to one of its atoms is too low, by up to about half where that atom is much the lighter.", "search": "The learned potential PET-MAD relaxed 112 starts, which were made by docking it at random sites. It then tried 64 changes to the lowest. Another learned potential relaxed 144 more starts. DFT relaxed 4 of the proposed structures.", "known_errors": ["Against 9 binding energies of H, O and small molecules on Ru, Rh and Ir, derived from measurements, the mean absolute error was 0.33 eV (29% of the mean size) in rev-vdW-DF2, 0.49 (43%) in r²SCAN+rVV10, 0.33 (29%) in optB88-vdW and 0.29 (25%) in RPBE. In rev-vdW-DF2, all of them were too strong. RPBE's error is mostly that of NH₃ and two alkanes, which it binds too weakly or not at all. In rev-vdW-DF2, 7 differences between them of over 0.2 eV (0.61 on average) were 25% off, and 100% had the right sign. So rev-vdW-DF2 missed our pass mark (0.2 eV and 25%, with differences under 50% off and 85% right in sign). Trends between faces are barely tested. No measured case had a halogen, a precursor or a large ligand, or was on Mo or a compound.", "A random 75 early fragments were searched again, about three times as hard and from another seed. In rev-vdW-DF2 that found a state over 0.1 eV lower (3% of a mean formation energy) in 6 of them, by at most 0.8 eV. The larger ones among them had had about 50 to 65 starts on PET-MAD, where later ones have 112."], "adsorption_energy_eV": {"reaction": "CH3CH(CH3)NH2(g) → CH3CH(CH3)NH2*", "rev-vdW-DF2": -1.44, "r²SCAN+rVV10": -1.63, "optB88-vdW": -1.49, "RPBE": -0.47, "range": "1.16 eV, 92% of their mean size (0.19 eV without RPBE)", "signs": "agree"}, "formation_energy_eV": {"reaction": "3 CH4(g) + NH3(g) → CH3CH(CH3)NH2* + 3 H2(g)", "rev-vdW-DF2": 0.64, "r²SCAN+rVV10": 0.71, "optB88-vdW": 0.59, "RPBE": 2.1, "range": "1.51 eV, 150% of their mean size (0.12 eV without RPBE)", "signs": "agree"}, "desorption": {"about": "Whole, by detailed balance with an ideal gas, assuming that every collision sticks with no barrier, on 15 sites a nm². It may react sooner. The adsorbate's atoms vibrate harmonically on a rigid slab, with imaginary modes and those under 50 cm⁻¹ raised to that, which understates the entropy of what is loosely bound.", "°C": [200, 300, 400], "rev-vdW-DF2_zero_point_change_on_adsorbing_eV": 0.05, "free_energy_of_adsorption_at_10_Pa_eV": {"rev-vdW-DF2": [-0.15, 0.11, 0.36], "r²SCAN+rVV10": [-0.34, -0.09, 0.17], "optB88-vdW": [-0.2, 0.06, 0.31], "RPBE": [0.82, 1.08, 1.33]}, "log10_rate_constant_per_s": {"rev-vdW-DF2": [2.4, 4.9, 6.6], "r²SCAN+rVV10": [0.4, 3.2, 5.2], "optB88-vdW": [1.9, 4.5, 6.3], "RPBE": [12.8, 13.4, 13.9], "range": [12.4, 10.2, 8.7], "range_without_RPBE": [2.0, 1.7, 1.4]}}, "in_rev-vdW-DF2": {"bonded": "N to 1 Rh", "bonds_to_the_slab_Å": {"N11–Rh(s)": [2.14]}, "own_bonds_Å": {"C1–C5": 1.52, "C5–C7": 1.52, "C5–N11": 1.5}, "bader_charge_e": 0.18, "bader_charges_e": {"C1": 0.01, "C5": 0.31, "C7": 0.02, "N11": -0.94}, "work_function_eV": {"clean": 5.43, "with_it": 4.22}, "d_band_centre_of_the_bonded_atoms_when_clean_eV": -1.77, "largest_move_of_a_slab_atom_Å": 0.12, "wavenumbers_cm-1": "40 52 67 102 144 212 226 283 370 391 526 584 799 889 919 934 1013 1036 1134 1146 1206 1305 1329 1350 1368 1404 1423 1444 1447 1560 2836 2849 2934 2955 2999 3015 3020 3295 3366", "poses_and_their_eV_above_it_on_the_structures_mesh": [["N to 1 Rh", 0.0], ["N to 1 Rh", 0.03]], "structure_Å": "C1 0.00 0.00 3.35; H2 -0.18 0.90 3.96; H3 0.49 0.32 2.41; H4 0.71 -0.65 3.89; C5 -1.29 -0.74 3.08; H6 -1.08 -1.64 2.46; C7 -2.00 -1.19 4.35; H8 -2.26 -0.33 4.98; H9 -2.92 -1.74 4.12; H10 -1.35 -1.86 4.94; N11 -2.21 0.11 2.26; H12 -2.16 1.09 2.57; H13 -3.18 -0.19 2.39; Rh(s) -2.07 0.15 0.12"}, "run_times": ["a search for a fragment's poses with the learned potential PET-MAD (77 atoms): 582 s on 16 vCPUs (AMD EPYC).", "relaxations with a learned potential, and not DFT (77 atoms): 18 s on one shared H100.", "rev-vdW-DF2 relaxation of a slab, 5 runs (64 to 77 atoms): 27 to 372 s each on 16 vCPUs (AMD EPYC).", "rev-vdW-DF2 single point on a slab, with a search for lower electronic states, 3 runs (64 to 77 atoms): 18 to 531 s each on 16 vCPUs (AMD EPYC).", "r²SCAN+rVV10 single point on a slab, with a search for lower electronic states, 2 runs (64 to 77 atoms): 101 to 252 s each on 16 vCPUs (AMD EPYC, Intel Xeon).", "optB88-vdW single point on a slab, with a search for lower electronic states, 2 runs (64 to 77 atoms): 40 to 83 s each on 16 vCPUs (AMD EPYC).", "RPBE single point on a slab, with a search for lower electronic states, 2 runs (64 to 77 atoms): 29 to 58 s each on 16 vCPUs (AMD EPYC).", "rev-vdW-DF2 force constants of an adsorbate by finite differences in the DFT code, 3 runs (77 atoms): 366 to 615 s each on 16 vCPUs (AMD EPYC)."]}